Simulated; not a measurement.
{"formula": "MoSeS", "space_group": "P6_3mc", "property": "point defect", "of": {"defect": "S on Mo's site"}, "method": {"name": "HSE06 supercell at one k-point, with the atoms held where r²SCAN+rVV10 left them after a search in PBEsol, and corrected for its size", "program": "VASP 6.6.1, with our DFT code for the band gap and the permittivities, and pydefect 0.10.1 for the correction", "known_error": "This sort of defect wasn't checked systematically, but donors' levels deeper than 0.1 eV were 0.3 eV from measured ones on average, and anion vacancies' 0.5 eV."}, "notes": ["Charges from +2 to −2 were calculated, in a supercell of 54 atoms whose images lie 9.7 Å apart. There, at one mean-value k-point, away from Γ, VASP relaxed 19 defect structures with PBEsol, and then, with r²SCAN+rVV10, the best at each charge that the defect held. A relaxation stops, often at its first step in the second functional, once it is predicted to gain under 4 meV more in the first or 8 meV in the second, and that gain is counted. One that runs out of steps may have up to 50 meV left. The size correction (after Kumagai and Oba) uses a static permittivity of 6.4 to 15.8 by axis.", "Only the nearest neighbours are listed, so longer bonds may be left out."], "caution": "Some of these results are doubtful; see the notes after them.", "structure": {"cell": {"a": 3.238, "c": 12.733}, "sites": [["Mo", "2b", "1/3", "2/3", 0], ["Se", "2b", "1/3", "2/3", 0.367], ["S", "2b", "1/3", "2/3", 0.6195]], "relaxed_in": "r²SCAN+rVV10", "starting_structure": "a calculated one from the Open Quantum Materials Database"}, "values": {"host_band_gap_eV": 1.36, "stable_charges": [0, -1], "further_charges_may_be_stable": true, "transition_levels": [{"charges": "0/-1", "above_valence_band_eV": 0.81, "below_conduction_band_eV": 0.55}]}, "ground_state": {"method": "r²SCAN+rVV10", "program": "our DFT code", "energy_above_hull_meV_per_atom": 6, "magnetic_order": "none"}, "notes_on_the_results": {"notes": ["VASP then ran HSE06 on four of the defect's structures and on the perfect cell, with the atoms held. Those are the states that were stable in r²SCAN or might become so, and the hybrid hasn't tested any other charge. The valence-band top is the perfect cell's highest level, moved by r²SCAN's step from its k-point to the true top, and the gap of 1.4 eV is HSE06's by our DFT code.", "A charge of +1 isn't counted, since its last carriers may belong to the host, and stay near the defect only in so small a cell. But it may be a real state of the defect.", "As the Fermi level rises through the gap, the defect's charge seems to go from +1 to 0, then −1. (+1/0) isn't settled, and came out 0.02 eV above the valence-band top and 1.34 eV below the conduction-band bottom. (0/−1) lies 0.81 eV above the valence-band top and 0.55 eV below the conduction-band bottom.", "Counting from the valence-band top, the study from r²SCAN+rVV10's energies, in the same gap, has (0/−1) at 0.75 eV; (−1/−2) at 1.30 eV.", "At a charge of +1, with one unpaired electron and 34% of the atoms' spin on one Se, it has 2 S at 2.29 Å, 2 Se at 2.45 Å and 2 Mo at 2.60 Å, where Mo had 3 S at 2.41 Å and 3 Se at 2.52 Å (of which 1 Se is now 3.39 Å away and 1 S is now 2.87 Å away), and lies 0.8 Å off the site. At a charge of 0, it has 2 S at 2.30 Å, 2 Se at 2.43 Å and 2 Mo at 2.60 Å, where Mo had 3 S at 2.41 Å and 3 Se at 2.52 Å (of which 1 Se is now 3.46 Å away and 1 S is now 2.88 Å away), and lies 0.8 Å off the site. At a charge of −1, with one unpaired electron and 67% of the atoms' spin on two Mo, it has 2 S at 2.31 Å, 2 Se at 2.44 Å and 2 Mo at 2.61 Å, where Mo had 3 S at 2.41 Å and 3 Se at 2.52 Å (of which 1 Se is now 3.29 Å away and 1 S is now 3.07 Å away), and lies 0.8 Å off the site.", "The remaining notes are on the crystal's structure and ground state.", "At its size, the gap in r²SCAN+rVV10 is typically 20 to 40% too narrow, by our tests, and can be under half the real one."]}, "run_times": {"this_property": ["Our DFT code, r²SCAN single point, 2 runs (6 atoms): 5 s (98 k-points) and 7 s (432 k-points) on 4 vCPUs (AMD EPYC).", "Our DFT code, r²SCAN single point with band energies, 4 runs (6 atoms): from 6 s (243 k-points, bands at 4 k-points) to 13 s (300 k-points, bands at 124 k-points) on 4 vCPUs (AMD EPYC), summing to 35 s.", "Our DFT code, HSE06 single point with band energies (6 atoms, 243 k-points, bands at 1 k-point): 30 s on 16 vCPUs (AMD EPYC).", "Our DFT code, HSE06 single point (6 atoms, 243 k-points): 23 s on 16 vCPUs (AMD EPYC).", "Our DFT code, r²SCAN DFPT Γ-point phonons, permittivity and Born charges with their ground state (6 atoms, 243 k-points, further k-points of its own for the field's response): 23 s on 16 vCPUs (AMD EPYC).", "pydefect, finite-size charge corrections, 20 runs: 2 to 3 s each on 4 vCPUs, summing to 55 s.", "Its runs, timed or not, include those on the perfect crystal, and the semilocal search for the defect's structures."]}}